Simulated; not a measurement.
{"step": "H2O2* → 2 OH*", "covered_by": "PF3*, 3 in the cell, or 3.0 a nm²", "face": "Rh(111)", "about": "Part of a network of reactions for the thermal atomic layer deposition of Rh on itself. The slab was cut from the crystal at rev-vdW-DF2's lattice (a = 3.811 Å), and is 6.6 Å thick, with its lowest 50% of atoms held. In rev-vdW-DF2's tests of this slab with Cl, CO and an adatom, a finer k-mesh than the energies' moved an energy of adsorption by up to 0.01 eV (0.6%), a wider cell (where the site was the same) by 0.04 eV (2.1%), and more held layers by 0.06 eV (3.0%), where the percentages are of those energies' mean size. The clean slab has no moment in rev-vdW-DF2, but r²SCAN+rVV10 has a magnetic state that is 3 meV an atom lower, which isn't used.", "method": "Plane-wave PAW DFT in our DFT code. rev-vdW-DF2 made the structures and vibrations, from starts that learned potentials proposed, and r²SCAN+rVV10, optB88-vdW and RPBE are single points on those structures. optB88-vdW is close kin to rev-vdW-DF2, so their agreement shows little. RPBE has no dispersion, so it binds large fragments too weakly, to the slab and to each other. A star marks what is adsorbed. Energies are electronic, with no zero-point energy unless they say so. PET-MAD ran with D3 dispersion. The slab is Rh64, with its lowest 32 atoms held, in a cell of 1.01 nm² by 22.5 Å, with a dipole correction. Its k-mesh is 2×2 shifted for structures and 3×3 shifted for energies, which are extrapolated from a Gaussian smearing of 0.2 eV. Each energy had a search for lower electronic states. rev-vdW-DF2's also tested for a magnet, and the other methods have spin only where it found one. In a bond or a structure the slab's atoms are marked (s) and the layer's (l), and z is from the slab's highest atom under the layer alone. Atoms count as bonded within 1.22 times the sum of their covalent radii plus 0.1 Å, and hollows of different stacking aren't told apart. Wavenumbers are with the slab held still, so by the reduced mass the stretch of a bond to one of its atoms is too low, by up to about half where that atom is much the lighter. The layer is held still too, so the stretch of a heavy atom's bond to one of its light atoms can be several times too low. The layer's copies are spectators, and whatever the equation names is added to them. Every structure has that same count, which stay whole on the slab but are arranged anew, and its energy is taken against the layer alone, as its own search arranged it, which needn't be the lowest way. What is added can squeeze the spectators into the rest of a small cell, which can cost more than on a wide face at this coverage. Only a metal atom that is added, bare or in a complex, may bond to spectators, and not if one of its ligands is their like. Any other bond to one counts as another species, and so as another step. Whether such a layer would form, or last at a process's temperature, isn't tested here. Each reactant and product is at its lowest found, in a cell of its own with the whole layer.", "the_layer_alone_in_rev-vdW-DF2": {"copies_by_their_bonds": {"P to 1 Rh": 3}}, "search": "The learned potential PET-MAD began 18 scans and 40 guesses with the bonds half made, tried tops in 112 further arrangements of the spectators, and refined the lowest. DFT tried 4 of its lowest paths, and a lower one may exist. Moves between sites, of the spectators too, are taken to be faster than the step.", "known_errors": ["Against 15 barriers of small molecules on Ru, Rh, Ir and NiAl, derived from measurements (three are those of functionals that match molecular beams, one of them RPBE), the mean absolute error was 0.41 eV (46% of the mean size) in rev-vdW-DF2, 0.50 (55%) in r²SCAN+rVV10, 0.35 (39%) in optB88-vdW and 0.16 (18%) in RPBE. On average rev-vdW-DF2 put the 7 from the gas 0.56 eV (77%) too low, the 5 splittings on the surface 0.29 eV (31%) too low and the 3 recombinations 0.28 eV (22%) too high. In rev-vdW-DF2, 29 differences between them of over 0.2 eV (0.87 on average) were 58% off, and 86% had the right sign. So rev-vdW-DF2 missed our pass mark (0.2 eV and 25%, with differences under 50% off and 85% right in sign). RPBE met it. Trends between faces are barely tested. No measured case had a halogen, a precursor or a large ligand, or was on Mo or a silicide.", "That check is of clean faces. Among spectators only two values were checked, water's binding among O on Ru and CO's barrier to burning among O on Rh (with 0.44 of a layer, against the measured 0.5), and the mean absolute error was 0.18 eV (20% of the mean size) in rev-vdW-DF2, 0.33 (37%) in r²SCAN+rVV10, 0.18 (21%) in optB88-vdW and 0.27 (30%) in RPBE. These are too few for a pass.", "A lower arrangement may exist. A fragment that is no step's reactant has seldom had such a start.", "Of 161 random states and tops on covered faces, a search twice as long from another seed found one lower by over 0.1 eV for 29 (18%), by 1.12 eV at most, and only a higher one for 25. It found one for 1 of the 2 that had none.", "In 14 random cases with no spin in the narrower cells, VASP's r²SCAN+rVV10 gave the saddles' heights over their two ends within 0.008 eV of this program's on average (1.0% of their mean size), and 0.04 eV at worst."], "outcome": "The top is a saddle that was converged on DFT's forces, with a negative curvature along its mode. DFT relaxations from its two sides gave the structures before and after it. Those could stop at 0.05 eV/Å, so either may be a shelf and no true minimum.", "top_above_the_reactants_eV": {"covered": {"rev-vdW-DF2": 0.09, "r²SCAN+rVV10": 0.1, "optB88-vdW": 0.1, "RPBE": 0.25, "range": "0.16 eV, 119% of their mean size (0.01 eV without RPBE)"}}, "top_above_the_free_molecule_eV": {"covered": {"rev-vdW-DF2": -0.59, "r²SCAN+rVV10": -0.75, "optB88-vdW": -0.63, "RPBE": 0.21, "range": "0.96 eV, 176% of their mean size (0.16 eV without RPBE)", "signs": "differ, but only by RPBE's"}, "clean": {"rev-vdW-DF2": -0.6, "r²SCAN+rVV10": -0.75, "optB88-vdW": -0.62, "RPBE": 0.03}}, "top_above_the_products_eV": {"covered": {"rev-vdW-DF2": 2.9, "r²SCAN+rVV10": 3.25, "optB88-vdW": 2.89, "RPBE": 2.6, "range": "0.65 eV, 22% of their mean size (0.36 eV without RPBE)"}, "clean": {"rev-vdW-DF2": 2.88, "r²SCAN+rVV10": 3.24, "optB88-vdW": 2.87, "RPBE": 2.46}}, "reaction_energy_eV": {"covered": {"rev-vdW-DF2": -2.81, "r²SCAN+rVV10": -3.15, "optB88-vdW": -2.8, "RPBE": -2.35, "range": "0.80 eV, 29% of their mean size (0.35 eV without RPBE)", "signs": "agree"}}, "rise_of_the_top_from_the_clean_face_eV": {"rev-vdW-DF2": 0.01, "r²SCAN+rVV10": 0.0, "optB88-vdW": -0.01, "RPBE": 0.18, "range": "0.19 eV, of values near zero (0.02 eV without RPBE)", "signs": "too near zero to tell"}, "rates": {"about": "By transition-state theory, at kT/h over the highest in free energy of the top and the two sides, with no tunnelling, diffusion or count of equivalent paths. Where two fragments meet, a constant is per site, and is to be multiplied by both coverages. The adsorbate's atoms vibrate harmonically on a rigid slab, with imaginary modes and those under 50 cm⁻¹ raised to that, which understates the entropy of what is loosely bound. They leave out the layer's own vibrations and the entropy of its arrangements.", "°C": [200, 300, 400], "forward": {"rev-vdW-DF2_zero_point_change_to_the_top_eV": -0.03, "rev-vdW-DF2_prefactor_over_the_top_at_300_°C_per_s": "1.4e+12", "log10_rate_constant_per_s": {"rev-vdW-DF2": [11.4, 11.6, 11.7], "r²SCAN+rVV10": [11.4, 11.5, 11.6], "optB88-vdW": [11.4, 11.5, 11.6], "RPBE": [9.7, 10.1, 10.5], "range": [1.7, 1.5, 1.2], "range_without_RPBE": [0.0, 0.1, 0.1]}}, "backward": {"rev-vdW-DF2_zero_point_change_to_the_top_eV": 0.01, "rev-vdW-DF2_prefactor_over_the_top_at_300_°C_per_s": "2.2e+13", "log10_rate_constant_per_s": {"rev-vdW-DF2": [-17.7, -12.2, -8.4], "r²SCAN+rVV10": [-21.4, -15.3, -11.1], "optB88-vdW": [-17.6, -12.2, -8.4], "RPBE": [-14.5, -9.6, -6.2], "range": [6.9, 5.7, 4.9], "range_without_RPBE": [3.8, 3.1, 2.7]}}, "from_the_gas": {"about": "Of an ideal gas that is trapped at every collision, and then either leaves or takes this step, on 15 sites a nm². It assumes a free way to where the path begins, which may be a ready hole in the layer, so the real chance may be orders of magnitude lower.", "collisions_per_site_and_s_at_10_Pa": [14000.0, 13000.0, 12000.0], "log10_chance_per_collision_if_the_way_in_is_free": {"rev-vdW-DF2": [0.0, 0.0, 0.0], "r²SCAN+rVV10": [0.0, 0.0, 0.0], "optB88-vdW": [0.0, 0.0, 0.0], "RPBE": [-5.7, -5.2, -4.8], "range": [5.7, 5.2, 4.8], "range_without_RPBE": [0.0, 0.0, 0.0]}}}, "in_rev-vdW-DF2": {"apart": {"H2O2*": "O to 1 Rh", "OH*": "O to 3 Rh"}, "along_the_path": {"before": {"eV_against_the_top_on_the_structures_mesh": -0.09, "parting_O1–O3_Å": 1.48, "bonded": "O to 1 Rh"}, "top": {"eV_against_the_top_on_the_structures_mesh": 0.0, "parting_O1–O3_Å": 1.56, "bonded": "O to 1 Rh"}, "after": {"eV_against_the_top_on_the_structures_mesh": -2.82, "parting_O1–O3_Å": 2.55, "bonded": "O to 2 Rh; O to 1 Rh"}}, "at_the_top": {"bonds_to_the_slab_Å": {"O3–Rh(s)": [2.13]}, "own_bonds_Å": {"O1–H2": 1.0, "O1–O3": 1.56, "O3–H4": 0.99}, "bader_charge_e": -0.03, "bader_charges_e": {"O1": -0.55, "H2": 0.52, "O3": -0.59, "H4": 0.58}, "work_function_eV": {"the_layer_alone": 5.61, "with_it": 5.44}, "wavenumbers_cm-1": "313i 82 105 139 221 354 457 554 1142 1224 3203 3488", "to_the_nearest_spectators_Å": ["H4–F(l) 2.38", "O1–F(l) 2.94", "O3–F(l) 3.43"], "structure_Å": "O1 0.00 0.00 2.33; H2 -0.74 -0.56 1.97; O3 -0.53 1.43 1.99; H4 -1.42 1.41 2.42; Rh(s) -0.69 1.69 -0.12; F(l) -3.34 0.07 2.85; F(l) 0.67 -2.80 2.93; F(l) 2.34 3.07 2.91"}}, "notes": ["On the clean face, the saddle's mode hardly changes the reacting O–O distance, so it's mainly another motion, such as a turn, a slide or an approach to the slab."], "doubts": ["The barrier to getting through the layer from the gas has no estimate here, and may be what limits this step."], "run_times": ["a search for a fragment's layers with the learned potential PET-MAD (96 atoms): 1,648 s on 16 vCPUs (AMD EPYC).", "anneals by molecular dynamics, and relaxations with a learned potential, and not DFT (76 atoms): 96 s on one shared H100.", "relaxations with a learned potential, and not DFT (76 atoms): 1 s on one shared H100.", "rev-vdW-DF2 relaxation of a slab in our DFT code, 4 runs (76 atoms): 60 to 144 s each on 16 vCPUs (AMD EPYC).", "rev-vdW-DF2 single point on a slab in our DFT code, with a search for lower electronic states, 3 runs (76 to 80 atoms): 48 to 259 s each on 16 vCPUs (AMD EPYC, Intel Xeon).", "a search for a fragment's poses with the learned potential PET-MAD (68 atoms): 229 s on 16 vCPUs (AMD EPYC).", "a search for a step's saddles with the learned potential PET-MAD, 2 runs (68 to 80 atoms): 931 to 2,148 s each on 16 vCPUs (AMD EPYC, Intel Xeon).", "a search for a fragment's poses among spectators with the learned potential PET-MAD (80 atoms): 429 s on 16 vCPUs (AMD EPYC).", "rev-vdW-DF2 search for a saddle and its ends in our DFT code, with the learned potential PET-MAD choosing the steps (80 atoms): 1,245 s on 16 vCPUs (Intel Xeon).", "r²SCAN+rVV10 single point on a slab in our DFT code, with a search for lower electronic states, 2 runs (76 to 80 atoms): 117 to 141 s each on 16 vCPUs (AMD EPYC).", "optB88-vdW single point on a slab in our DFT code, with a search for lower electronic states, 2 runs (76 to 80 atoms): 39 to 45 s each on 16 vCPUs (AMD EPYC).", "RPBE single point on a slab in our DFT code, with a search for lower electronic states, 2 runs (76 to 80 atoms): 35 to 44 s each on 16 vCPUs (AMD EPYC).", "rev-vdW-DF2 force constants of an adsorbate by finite differences in our DFT code (80 atoms): 425 s on 16 vCPUs (Intel Xeon)."]}